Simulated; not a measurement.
{"fragment": "Al(N(CH3)2)2", "formula": "AlC4H12N2", "covered_by": "Al*, 13 in the cell, or 14.3 a nm²", "face": "CoAl(110)", "about": "Part of a network of reactions for the thermal atomic layer deposition of CoAl on itself. The slab was cut from the crystal at rev-vdW-DF2's lattice (a = 2.839 Å), and is 6.2 Å thick, with its lowest 50% of atoms held and Al and Co outermost. It's the face that NiAl and RhAl have lowest in rev-vdW-DF2, and its surface energy is 5% above that of CoAl's own lowest, (210), at the middle of the film's range of chemical potentials. In rev-vdW-DF2's tests of this slab with Cl, CO and an adatom, a finer k-mesh than the energies' moved an energy of adsorption by up to 0.02 eV (0.8%), a wider cell (where the site was the same) by 0.006 eV (0.3%), and more held layers by 0.04 eV (1.9%), where the percentages are of those energies' mean size. The clean slab has no moment in rev-vdW-DF2, but r²SCAN+rVV10 has a magnetic state that is 41 meV an atom lower, which isn't used.", "method": "Plane-wave PAW DFT in our DFT code. rev-vdW-DF2 made the structures and vibrations, from starts that learned potentials proposed, and r²SCAN+rVV10, optB88-vdW and RPBE are single points on those structures. optB88-vdW is close kin to rev-vdW-DF2, so their agreement shows little. RPBE has no dispersion, so it binds large fragments too weakly, to the slab and to each other. A star marks what is adsorbed. Energies are electronic, with no zero-point energy unless they say so. PET-MAD ran with D3 dispersion. The slab is Al32Co32, with its lowest 32 atoms held, in a cell of 0.91 nm² by 27.5 Å, with a dipole correction. Its k-mesh is 2×2 shifted for structures and 3×3 shifted for energies, which are extrapolated from a Gaussian smearing of 0.2 eV. Each energy had a search for lower electronic states. rev-vdW-DF2's also tested for a magnet, and the other methods have spin only where it found one. In a bond or a structure the slab's atoms are marked (s) and the layer's (l), and z is from the slab's highest atom under the layer alone. Atoms count as bonded within 1.22 times the sum of their covalent radii plus 0.1 Å, and hollows of different stacking aren't told apart. Wavenumbers are with the slab held still, so by the reduced mass the stretch of a bond to one of its atoms is too low, by up to about half where that atom is much the lighter. The layer is held still too, so the stretch of a heavy atom's bond to one of its light atoms can be several times too low. The layer serves as the surface. Its atoms stay near their places in the lowest arrangement found in which all touch the slab, and none of the slab's moves by over about 1.8 Å. Each energy is taken against that layer alone. Whatever the equation names is added to the whole layer. Whether such a layer would form, or last at a process's temperature, isn't tested here.", "the_layer_alone_in_rev-vdW-DF2": {"copies_by_their_bonds": {"Al to 2 Al and 2 Co": 8, "Al to 2 Al": 3, "no bond to the slab": 2}, "contacts_of_bonding_length_between_copies": {"Al–Al": 30}}, "known_errors": ["Against 9 binding energies of H, O and small molecules on Ru, Rh and Ir, derived from measurements, the mean absolute error was 0.33 eV (29% of the mean size) in rev-vdW-DF2, 0.49 (43%) in r²SCAN+rVV10, 0.33 (29%) in optB88-vdW and 0.29 (25%) in RPBE. In rev-vdW-DF2, all of them were too strong. RPBE's error is mostly that of NH₃ and two alkanes, which it binds too weakly or not at all. In rev-vdW-DF2, 7 differences between them of over 0.2 eV (0.61 on average) were 25% off, and 100% had the right sign. So rev-vdW-DF2 missed our pass mark (0.2 eV and 25%, with differences under 50% off and 85% right in sign). Trends between faces are barely tested. No measured case had a halogen, a precursor or a large ligand, or was on Mo or a compound.", "In all 26 whole reactions that were checked against tabulated enthalpies (of metal halides, carbonyls and RuO₄), all four methods put the way from the gaseous precursor to the film too far uphill, by a mean 1.6 to 1.9 eV a molecule (47% to 57% of the mean size). Their spread doesn't show this error, and how it's shared among the steps is unknown.", "That check is of clean faces. Among spectators only two values were checked, water's binding among O on Ru and CO's barrier to burning among O on Rh (with 0.44 of a layer, against the measured 0.5), and the mean absolute error was 0.18 eV (20% of the mean size) in rev-vdW-DF2, 0.33 (37%) in r²SCAN+rVV10, 0.18 (21%) in optB88-vdW and 0.27 (30%) in RPBE. These are too few for a pass.", "A lower arrangement may exist. A fragment that is no step's reactant has seldom had such a start.", "Of 161 random states and tops on covered faces, a search twice as long from another seed found one lower by over 0.1 eV for 29 (18%), by 1.12 eV at most, and only a higher one for 25. It found one for 1 of the 2 that had none.", "In 14 random cases with no spin in the narrower cells, VASP's r²SCAN+rVV10 gave the saddles' heights over their two ends within 0.008 eV of this program's on average (1.0% of their mean size), and 0.04 eV at worst."], "search": "The learned potential PET-MAD relaxed 112 starts, and then 96 changes to the lowest. Another learned potential relaxed the lowest again, with more starts. DFT relaxed 2 of the proposed structures.", "reaction": "Al(solid) + 4 CH4(g) + 2 NH3(g) → Al(N(CH3)2)2* + 5 H2(g)", "its_energy_eV": {"covered": {"rev-vdW-DF2": 0.72, "r²SCAN+rVV10": 1.03, "optB88-vdW": 0.49, "RPBE": 2.56, "range": "2.07 eV, 172% of their mean size (0.54 eV without RPBE)", "signs": "agree"}, "clean": {"rev-vdW-DF2": 1.13, "r²SCAN+rVV10": 1.58, "optB88-vdW": 0.85, "RPBE": 3.34}}, "rise_from_the_clean_face_eV": {"rev-vdW-DF2": -0.41, "r²SCAN+rVV10": -0.56, "optB88-vdW": -0.35, "RPBE": -0.78, "range": "0.43 eV, 82% of their mean size (0.21 eV without RPBE)", "signs": "agree"}, "in_rev-vdW-DF2": {"bonded": "Al to 6 Al; N to 1 Al (×2)", "bonded_on_the_clean_face": "Al to 2 Al and 2 Co; N to 1 Al (×2)", "bonds_to_the_slab_Å": {"Al1–Al(l)": [2.75, 2.75, 2.86, 2.86, 2.89, 2.89], "N6–Al(l)": [2.0], "N15–Al(l)": [1.99]}, "own_bonds_Å": {"Al1–N6": 2.06, "C2–N6": 1.48, "N6–C7": 1.48, "Al1–N15": 2.06, "C11–N15": 1.48, "N15–C16": 1.48}, "bader_charge_e": -0.64, "bader_charges_e": {"Al1": 1.16, "C2": 0.29, "N6": -1.48, "C7": 0.3, "C11": 0.29, "N15": -1.48, "C16": 0.3}, "work_function_eV": {"the_layer_alone": 4.09, "with_it": 2.92}, "structure_Å": "Al1 0.00 0.00 3.70; C2 -0.11 -2.16 5.81; H3 0.31 -1.60 6.67; H4 0.73 -2.54 5.20; H5 -0.68 -3.02 6.20; N6 -0.97 -1.29 4.98; C7 -2.05 -0.72 5.82; H8 -1.64 -0.18 6.68; H9 -2.71 -1.52 6.20; H10 -2.66 -0.03 5.22; C11 2.00 0.82 5.81; H12 1.61 0.25 6.67; H13 2.62 1.65 6.20; H14 2.64 0.17 5.20; N15 0.89 1.34 4.98; C16 0.00 2.18 5.81; H17 -0.86 2.52 5.21; H18 -0.38 1.61 6.68; H19 0.53 3.07 6.19; Al(l) 1.49 2.28 3.32; Al(l) -0.74 2.17 1.93; Al(l) -1.65 -2.16 3.32; Al(l) -2.29 -0.03 1.93; Al(l) 0.73 -2.16 1.97; Al(l) 2.28 0.03 1.97"}, "run_times": ["a search for a fragment's layers with the learned potential PET-MAD (84 atoms): 1,540 s on 16 vCPUs (AMD EPYC).", "anneals by molecular dynamics, and relaxations with a learned potential, and not DFT (77 atoms): 107 s on one shared H100.", "relaxations with a learned potential, and not DFT, 2 runs (77 to 96 atoms): 1 to 26 s each on one shared H100.", "rev-vdW-DF2 relaxation of a slab in our DFT code, 7 runs (77 to 96 atoms): 40 to 155 s each on 16 vCPUs (AMD EPYC).", "rev-vdW-DF2 single point on a slab in our DFT code, with a search for lower electronic states, 4 runs (77 to 96 atoms): 37 to 428 s each on 16 vCPUs (AMD EPYC, Intel Xeon).", "a search for a fragment's poses with the learned potential PET-MAD (96 atoms): 801 s on 16 vCPUs (AMD EPYC).", "r²SCAN+rVV10 single point on a slab in our DFT code, with a search for lower electronic states, 2 runs (77 to 96 atoms): 191 to 196 s each on 16 vCPUs (Intel Xeon).", "optB88-vdW single point on a slab in our DFT code, with a search for lower electronic states, 2 runs (77 to 96 atoms): 34 to 40 s each on 16 vCPUs (AMD EPYC).", "RPBE single point on a slab in our DFT code, with a search for lower electronic states, 2 runs (77 to 96 atoms): 24 to 39 s each on 16 vCPUs (AMD EPYC).", "rev-vdW-DF2 force constants of an adsorbate by finite differences in our DFT code, 4 runs (96 atoms): 345 to 387 s each on 16 vCPUs (AMD EPYC)."]}